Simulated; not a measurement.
{"formula": "Sr2ZnNpO6", "space_group": "C2/m", "property": "magnetic ground state among collinear orders", "method": {"name": "r²SCAN", "program": "dft", "known_error": "On compounds of Ce, Yb and the actinides in our tests, it told rightly whether a magnet has a net moment or is an antiferromagnet in 29 of 41, and gave moments to 30 of 43 that have no magnetic order."}, "notes": ["The moments are spins alone, and a site's is that within a sphere whose radius is about 0.4 of its atom's shortest bond.", "A label such as O1 counts that element's sites, in the structure's order.", "The values with spin–orbit coupling rest on a further run, with no atom moved and the spins started along c. All the others leave it out. A small change in an actinide's spin doesn't show that the coupling matters little.", "A partly filled 5f shell has several states in r²SCAN, and a calculation can end in one that is up to 0.1 eV per atom above the lowest, with another gap and another ranking of the magnetic orders.", "The moments on neptunium are the spins alone, without the orbital moment, which opposes the spin and is usually as large or larger. The real moments on neptunium, and their order, may be quite different, or they may vanish.", "r²SCAN puts the filled 5f levels of neptunium too high and the empty ones too low, so the real gap may be much wider than r²SCAN's, as it was by 1.5 to 2 eV in our tests of three dioxides.", "With spin–orbit coupling a gap in r²SCAN is usually too narrow, so it needn't be nearer the real one than the gap without."], "caution": "Some of these results are doubtful; see the notes after them.", "structure": {"cell": {"a": 9.985, "b": 5.751, "c": 5.824, "beta": 125.28}, "sites": [["Sr", "4i", 0.2522, 0, 0.7621], ["Zn", "2a", 0, 0, 0], ["Np", "2d", 0, 0.5, 0.5], ["O", "4i", 0.2546, 0, 0.333], ["O", "8j", 0.0426, 0.2511, 0.7902]], "relaxed_in": "r²SCAN", "starting_structure": "a calculated one from the Alexandria database"}, "values": {"magnetic_order": "antiferromagnetic", "kind_of_order_is_decided_in_this_method": true, "net_moment_μB_per_formula_unit": 0.0, "site_moments_μB": {"Np": [1.01, -1.01], "O1": [0.04, -0.04], "O2": [0.04, -0.04]}, "with_spin_orbit": {"sizes_of_spin_moments_μB": {"Np": 0.94}}, "without_it_on_the_same_k_points": {"sizes_of_spin_moments_μB": {"Np": 1.01}}, "list_of_orders": [{"order": "the ground state's order (spins opposed in 2/3 of the Np–Np pairs at 5.76 Å, half at 5.79 Å and all at 5.82 Å)", "energy_meV_per_magnetic_atom": -2.2}, {"order": "spins opposed in 2/3 of the Np–Np pairs at 5.76 Å, half at 5.79 Å and none at 5.82 Å", "energy_meV_per_magnetic_atom": -1.7}, {"order": "spins opposed in 2/3 of the Np–Np pairs at 5.76 Å, all at 5.79 Å and none at 5.82 Å", "energy_meV_per_magnetic_atom": -1.6}, {"order": "spins opposed in none of the Np–Np pairs at 5.76 Å, all at 5.79 Å and all at 5.82 Å", "energy_meV_per_magnetic_atom": -1.4}, {"order": "parallel spins", "energy_meV_per_magnetic_atom": 0}]}, "ground_state": {"method": "r²SCAN", "program": "dft", "energy_above_hull_meV_per_atom": 26}, "notes_on_the_results": {"notes": ["By their coarse meshes of k-points, the list's energies can be several meV off.", "Spins are opposed in 2/3 of the Np–Np pairs at 5.76 Å and in half at 5.79 Å. The spins form alternating (1 1 −1) layers, 4.1 Å apart.", "This is the lowest state found from seven collinear starts. The list's distances and energies, per Np, are from rougher runs with fewer k-points, on the structure relaxed from parallel spins. With the full k-points, and relaxed only where that promised a gain, this state lies 2.1 meV per Np below parallel spins. Relaxing this order promised next to no gain, so its structure is the one to which the parallel start relaxed. The list leaves out further states, from −1.3 up."]}}